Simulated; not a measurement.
{"material": "amorphous Zn₃₄In₃₀Zr₂₅Ga₁₁ oxide", "family": "amorphous oxide semiconductors", "design": {"base": "Zn", "second": "Ga", "second_percent": 11, "third": "Zr", "third_percent": 25, "fourth": "In", "fourth_percent": 30}, "nominal_atomic_percent": {"Ga": 4.48, "In": 12.22, "O": 59.27, "Zn": 13.85, "Zr": 10.18}, "method": "One cell of this glass, which learned potentials quenched from the melt and DFT then relaxed. One cell's values scatter about the glass's. Springs kept the hot anions from pairing. So fast a quench leaves more disorder than a real glass has, and the composition may really crystallise or unmix. VASP then calculated the cells in r²SCAN+rVV10 at one k-point, without spin. A learned potential proposes how the ions follow a strain or a field, and directions in which it slides are pinned. That can leave one cell's modulus a fifth too high. The moduli are Voigt's averages, an upper bound. Neighbours are counted within 1.32 times the cation's usual distance to its three nearest anions, and their means are over the cations. The mean bond length averages each kind of bond's median. The formation energy is from the elements' crystals and molecules, with no correction. The electrons' responses are plain r²SCAN's. The spectrum is of independent electrons on a finer mesh, with the empty bands raised by HSE06's shift. Tauc's line is fitted where α is 30,000 to 200,000 per cm, and no gap is given where it ends well below the cells' lowest transitions. The index is at 633 nm, from ε∞ in a finite field, with that spectrum's dispersion.", "check_against_measurements": {"summary": "Against measurements on dense films and bulk glasses of oxides and oxynitrides, this method's mean error, and its root-mean-square error in a change, were: density 1% low and 5% (45 cases); Young's modulus 18% low and 21% (29 cases); index 1% high and 3% (34 cases); dielectric constant κ 3% low and 37% (76 cases); Tauc gap 13% low and 23% (31 cases, and 1 with no value). Over amorphous materials of all sorts, they were 1% high and 2% for 50 bond lengths, and 1% high and 13% for 53 coordination numbers. No formation energy or thermal conductivity was compared.", "properties": {"density": {"bar": "met", "least_change_taken_as_resolved": "12%"}, "Young's modulus": {"bar": "missed, with an error in a change of 21% (23% among films), against a bar of 11% and 64% for predicting no change", "least_change_taken_as_resolved": "26%"}, "refractive index": {"bar": "missed, with an error in a change of 4.1% among films, against a bar of 3.5% and 19% for predicting no change", "least_change_taken_as_resolved": "7%"}, "dielectric constant κ": {"bar": "missed, with an error in a change of 37% (45% among films), against a bar of 15% and 90% for predicting no change", "least_change_taken_as_resolved": "57%"}, "mean bond length": {"bar": "missed, with an error in a change of 2.7% among films, against a bar of 2% and 22% for predicting no change", "least_change_taken_as_resolved": "4%"}, "mean coordination number": {"bar": "missed, with an error in a change of 13% (15% among films), against a bar of 10% and 69% for predicting no change", "least_change_taken_as_resolved": "17%"}}}, "atoms_in_the_cell": {"Ga": 4, "In": 12, "O": 58, "Zn": 14, "Zr": 10}, "density_g_per_cm3": 5.972, "youngs_modulus_gpa": 115.541, "mean_coordination": 5.175, "mean_bond_length_angstrom": 2.081, "formation_energy_ev_per_atom": -2.295, "bulk_modulus_gpa": 117.412, "shear_modulus_gpa": 43.242, "failures": [], "structure_from_the_learned_potential": {"cubic_cell_side_angstrom": 10.726, "positions_angstrom": {"Ga": [[1.542, 7.416, 5.407], [6.978, 10.642, 6.804], [8.437, 5.016, 1.734], [10.526, 0.253, 3.95]], "In": [[3.619, 4.945, 4.061], [5.884, 7.974, 9.036], [5.507, 7.146, 1.945], [0.795, 3.749, 2.118], [5.863, 1.864, 9.797], [7.175, 4.743, 7.269], [8.382, 1.759, 2.139], [3.764, 5.736, 7.442], [3.31, 0.119, 9.553], [0.494, 6.887, 2.617], [8.907, 2.256, 6.026], [9.626, 2.895, 9.917]], "O": [[10.524, 7.439, 4.797], [9.904, 5.192, 2.966], [3.587, 8.13, 1.472], [5.342, 9.909, 5.853], [0.332, 2.101, 6.495], [1.906, 3.487, 3.831], [6.553, 8.97, 1.376], [2.237, 10.439, 7.665], [1.359, 5.521, 1.205], [10.364, 1.09, 9.263], [2.43, 7.328, 6.982], [9.527, 1.795, 4.005], [7.931, 1.595, 10.624], [1.102, 8.782, 2.119], [10.665, 5.014, 5.952], [4.254, 9.183, 8.742], [6.708, 0.812, 2.882], [10.275, 9.345, 8.72], [9.24, 9.79, 3.278], [4.133, 5.371, 2.0], [7.977, 4.064, 5.303], [9.285, 9.941, 0.55], [1.437, 0.481, 3.127], [2.441, 2.796, 0.97], [7.533, 3.657, 2.452], [9.885, 7.434, 0.944], [5.268, 4.114, 7.674], [3.009, 4.342, 6.108], [7.958, 6.5, 6.384], [0.667, 4.022, 9.275], [7.947, 7.391, 3.867], [7.716, 8.966, 6.306], [5.577, 5.634, 4.748], [3.674, 2.096, 8.837], [6.85, 5.983, 8.936], [9.79, 6.46, 8.7], [10.654, 10.169, 5.613], [7.792, 8.623, 9.293], [5.615, 3.514, 0.21], [4.835, 2.976, 3.568], [8.737, 3.484, 7.931], [5.1, 7.398, 6.992], [7.473, 6.53, 1.341], [1.558, 7.443, 10.123], [2.202, 6.556, 3.906], [6.846, 1.479, 5.767], [1.703, 10.453, 0.048], [5.029, 6.835, 10.558], [4.071, 0.084, 3.096], [9.235, 4.744, 0.12], [2.464, 9.052, 5.031], [4.676, 0.676, 0.274], [4.976, 8.125, 3.766], [8.798, 0.482, 7.331], [3.324, 5.185, 9.445], [6.555, 0.289, 8.598], [10.334, 2.265, 1.28], [3.719, 1.464, 5.619]], "Zn": [[8.337, 6.448, 10.09], [1.322, 1.146, 1.225], [10.301, 4.8, 7.809], [3.994, 2.735, 7.01], [5.534, 10.536, 1.67], [2.459, 3.373, 9.745], [2.568, 1.664, 4.129], [1.235, 3.596, 5.721], [0.288, 5.811, 10.168], [5.432, 4.99, 9.834], [8.885, 7.917, 7.768], [6.475, 4.051, 3.998], [9.194, 8.929, 5.054], [4.32, 3.284, 1.602]], "Zr": [[8.558, 10.638, 9.424], [9.151, 5.78, 4.911], [3.054, 6.492, 0.369], [0.353, 8.971, 10.656], [8.406, 8.566, 1.892], [6.267, 7.621, 5.211], [2.899, 9.176, 3.048], [3.617, 9.169, 6.789], [5.376, 1.052, 4.421], [0.289, 0.284, 7.444]]}}, "structure_relaxed_by_dft": {"cubic_cell_side_angstrom": 10.705, "positions_angstrom": {"Ga": [[1.508, 7.361, 5.416], [6.964, 10.621, 6.8], [8.397, 4.984, 1.716], [10.522, 0.252, 3.933]], "In": [[3.611, 4.931, 4.054], [5.875, 7.985, 9.047], [5.486, 7.118, 1.969], [0.776, 3.738, 2.125], [5.84, 1.886, 9.743], [7.177, 4.739, 7.265], [8.387, 1.716, 2.125], [3.78, 5.706, 7.445], [3.307, 0.119, 9.531], [0.479, 6.872, 2.607], [8.893, 2.253, 6.004], [9.609, 2.89, 9.884]], "O": [[10.484, 7.447, 4.753], [9.862, 5.175, 2.957], [3.558, 8.11, 1.483], [5.352, 9.858, 5.834], [0.331, 2.122, 6.503], [1.898, 3.484, 3.828], [6.52, 8.947, 1.367], [2.238, 10.416, 7.646], [1.334, 5.506, 1.208], [10.359, 1.074, 9.266], [2.433, 7.291, 6.982], [9.542, 1.815, 3.988], [7.905, 1.597, 10.587], [1.066, 8.774, 2.113], [10.687, 5.082, 5.922], [4.222, 9.151, 8.73], [6.712, 0.788, 2.879], [10.251, 9.328, 8.692], [9.198, 9.809, 3.259], [4.103, 5.345, 1.992], [7.984, 4.059, 5.288], [9.27, 9.945, 0.564], [1.46, 0.464, 3.108], [2.43, 2.797, 0.976], [7.516, 3.607, 2.443], [9.842, 7.42, 0.923], [5.285, 4.069, 7.671], [3.02, 4.327, 6.099], [7.915, 6.492, 6.347], [0.677, 4.007, 9.249], [7.931, 7.411, 3.848], [7.712, 8.942, 6.326], [5.574, 5.624, 4.73], [3.672, 2.086, 8.802], [6.839, 5.994, 8.917], [9.782, 6.443, 8.656], [10.617, 10.159, 5.608], [7.8, 8.592, 9.321], [5.596, 3.505, 0.212], [4.813, 2.957, 3.577], [8.736, 3.476, 7.907], [5.085, 7.384, 6.985], [7.444, 6.512, 1.347], [1.537, 7.424, 10.117], [2.194, 6.538, 3.897], [6.841, 1.479, 5.754], [1.721, 10.419, 0.058], [5.015, 6.838, 10.554], [4.066, 0.072, 3.09], [9.209, 4.734, 0.102], [2.427, 9.021, 5.031], [4.666, 0.705, 0.266], [4.945, 8.105, 3.772], [8.776, 0.497, 7.335], [3.329, 5.175, 9.439], [6.526, 0.265, 8.595], [10.314, 2.255, 1.262], [3.709, 1.415, 5.601]], "Zn": [[8.335, 6.479, 10.066], [1.326, 1.145, 1.209], [10.313, 4.784, 7.771], [4.002, 2.713, 6.969], [5.514, 10.519, 1.651], [2.471, 3.363, 9.727], [2.585, 1.672, 4.092], [1.235, 3.604, 5.71], [0.276, 5.794, 10.144], [5.459, 5.009, 9.858], [8.909, 7.925, 7.751], [6.466, 4.023, 3.996], [9.155, 8.932, 5.032], [4.306, 3.257, 1.602]], "Zr": [[8.534, 10.618, 9.414], [9.124, 5.785, 4.882], [3.04, 6.471, 0.375], [0.354, 8.965, 10.644], [8.372, 8.548, 1.888], [6.248, 7.624, 5.225], [2.867, 9.164, 3.05], [3.593, 9.137, 6.764], [5.375, 1.029, 4.405], [0.294, 0.293, 7.434]]}}, "run_times": ["melt and quench on the learned potential PET-MAD-S 1.6 (with VASP's single points, to correct its pressure), 6 runs (96 to 103 atoms): 3,230 to 6,860 s each on 16 vCPUs (AMD EPYC).", "r²SCAN+rVV10 relaxation in VASP, 6 runs (96 to 103 atoms): 780 to 6,747 s each on 16 vCPUs (AMD EPYC).", "r²SCAN response to a field in VASP, 4 runs (98 to 103 atoms): 1,608 to 3,797 s each on 16 vCPUs (AMD EPYC).", "r²SCAN+rVV10 force constants in VASP, 4 runs (98 to 103 atoms): 1,339 to 2,216 s each on 16 vCPUs (AMD EPYC).", "r²SCAN+rVV10 elastic constants in VASP, 6 runs (96 to 103 atoms): 2,290 to 7,180 s each on 16 vCPUs (AMD EPYC, Intel Xeon).", "HSE06 levels in VASP, 4 runs (98 to 103 atoms): 232 to 293 s each on 16 vCPUs (AMD EPYC, Intel Xeon).", "r²SCAN optical spectrum in VASP, 4 runs (98 to 103 atoms): 1,110 to 3,000 s each on 16 vCPUs (AMD EPYC, Intel Xeon)."]}